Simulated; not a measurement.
{"formula": "InB4O7", "space_group": "Pmn2_1", "property": "lattice thermal conductivity", "of": {"temperature_K": 600}, "method": {"name": "the phonons' Boltzmann equation with three-phonon, four-phonon and isotope scattering but none by spins, and wave-like tunnelling between branches, on forces from r²SCAN", "program": "The DFT code, phono3py 4.13 and FourPhonon 1.3, with our own scripts for the force constants", "known_error": "In our test of r²SCAN near 300 K on 44 crystals that are bonded in three dimensions, it lay typically 13% above single crystals' measured values and 50% above polycrystals', and one in ten was off by a factor of 2. None of those was a metal or a magnet, or held hydrogen."}, "notes": ["The crystal is taken as perfectly ordered, and any mixing of its elements on one kind of site, as in a solid solution, would usually lower the conductivity, and greatly if their masses differ widely.", "The conductivity is a mean over directions, for the perfect lattice as it is at 0 K, whether or not that survives to this temperature.", "The force constants were fitted to the forces in 36 randomly displaced supercells, with Born charges found by perturbation theory with PBEsol, on the crystal as relaxed in that.", "The forces are those of the antiferromagnetic state that was calculated, at 0 K. Heat that the spins carry is left out, and so is their scattering of phonons. That scattering would lower the lattice's part, above all where the spins are disordered. In our test at 300 K, MnF₂, MnO and MnTe, and NiO and Fe₂O₃ with a U, came out at 0.7 to 1.4 times their measured conductivities, but Cr₂O₃ at 3.4 times.", "The strongest bonds set the cubic forces' share, which says little of a loosely held atom.", "The carriers' medians are weighted by the heat that each mode carries, and that of the free path needn't be the product of the other two. These medians follow whichever modes still carry the heat, so more scattering can raise them.", "Branches are counted from the lowest at each wavevector.", "The phonons' mesh has 243 wavevectors, and a listed mode's share of the heat is that of all its equivalent wavevectors together. The modes nearest Γ also stand for the longer waves that the mesh misses, so their shares, and those of the lowest frequencies, depend on the mesh.", "Tunnelling between branches is in the conductivity, and is left out of the shares of the heat and of the medians.", "The heat capacity and the diffusivity too are the vibrations' alone.", "Wavevectors q are in the reciprocal axes of the conventional cell.", "The remaining notes are on the crystal's structure and ground state.", "r²SCAN can choose the wrong magnetic order, or give one to a crystal that really has none."], "caution": "The crystal's structure or ground state is in some doubt; see the notes after the results.", "values": {"conductivity_W_per_m_K": 4.1, "conductivity_by_axis_W_per_m_K": {"a": 2.9, "b": 4.9, "c": 4.6}, "isotopically_pure_conductivity_W_per_m_K": 4.2, "conductivity_in_100_nm_grains_W_per_m_K": 3.7, "conductivity_by_axis_within_one_100_nm_grain_W_per_m_K": {"a": 2.6, "b": 4.3, "c": 4.2}, "frequency_below_which_heat_is_carried_in_100_nm_grains_cm-1": {"50%": 295, "90%": 690}, "percent_of_heat_by_the_lowest_three_branches_in_100_nm_grains": 18, "lattice_thermal_diffusivity_mm2_per_s": 1.0, "isochoric_heat_capacity_MJ_per_m3_K": 3.96, "heat_carriers": {"median_free_path_nm": 2.6, "median_speed_km_per_s": 3.0, "median_lifetime_ps": 0.87, "percent_of_heat_capacity_that_carries_half_the_heat": 5.5}, "frequency_below_which_heat_is_carried_cm-1": {"50%": 272, "90%": 654}, "percent_of_heat_by_frequency_cm-1": {"0 to 100": 32, "100 to 200": 7, "200 to 300": 17, "300 to 400": 16, "400 to 500": 8, "500 to 600": 8, "600 to 700": 4, "700 to 800": 3, "800 to 900": 2, "over 900": 4}, "percent_of_heat_by_branch": {"1": 7, "2": 14, "3": 4, "4": 2, "5": 7, "6": 0, "7 to 72": 66}, "modes_that_carry_the_most_heat": [{"branch": 2, "at": "q = (0, 0, 1/9)", "equivalent_wavevectors": 2, "frequency_cm-1": 44, "speed_km_per_s": 4.5, "lifetime_ps": 20, "percent_of_heat": 3.8}, {"branch": 1, "at": "q = (0, 1/9, 0)", "equivalent_wavevectors": 2, "frequency_cm-1": 39, "speed_km_per_s": 4.3, "lifetime_ps": 23, "percent_of_heat": 3.5}, {"branch": 5, "at": "q = (1/3, 0, 0)", "equivalent_wavevectors": 2, "frequency_cm-1": 79, "speed_km_per_s": 5.9, "lifetime_ps": 8.4, "percent_of_heat": 3.5}, {"branch": 2, "at": "q = (0, 1/9, 1/9)", "equivalent_wavevectors": 4, "frequency_cm-1": 57, "speed_km_per_s": 3.9, "lifetime_ps": 13, "percent_of_heat": 3.2}, {"branch": 2, "at": "q = (0, 1/9, 0)", "equivalent_wavevectors": 2, "frequency_cm-1": 40, "speed_km_per_s": 4.5, "lifetime_ps": 17, "percent_of_heat": 2.9}, {"branch": 3, "at": "q = (0, 1/9, 0)", "equivalent_wavevectors": 2, "frequency_cm-1": 63, "speed_km_per_s": 5.7, "lifetime_ps": 9.2, "percent_of_heat": 2.6}, {"branch": 2, "at": "q = (1/3, 1/9, 0)", "equivalent_wavevectors": 4, "frequency_cm-1": 61, "speed_km_per_s": 3.1, "lifetime_ps": 7.8, "percent_of_heat": 1.4}, {"branch": 2, "at": "q = (1/3, 0, 0)", "equivalent_wavevectors": 2, "frequency_cm-1": 50, "speed_km_per_s": 3.6, "lifetime_ps": 7.0, "percent_of_heat": 1.1}], "heat_capacity_weighted_anharmonic_linewidth_percent_of_frequency": 2.7, "cubic_forces_at_classical_thermal_displacements_percent_of_harmonic": 14, "four_phonon_percent_of_heat_carrying_phonons_scattering": 12, "tunnelling_percent_of_conductivity": 23}, "structure": {"cell": {"a": 10.82, "b": 4.431, "c": 4.216}, "sites": [["In", "2a", 0, 0.1582, 0], ["B", "4b", 0.122, 0.6712, 0.4372], ["B", "4b", 0.2487, 0.825, 0.9085], ["O", "2a", 0, 0.767, 0.3272], ["O", "4b", 0.1364, 0.7303, 0.7692], ["O", "4b", 0.1426, 0.357, 0.3552], ["O", "4b", 0.2199, 0.8688, 0.2636]], "relaxed_in": "r²SCAN", "starting_structure": "a calculated one from the Alexandria database"}, "ground_state": {"method": "r²SCAN", "program": "dft", "energy_above_hull_meV_per_atom": 76, "magnetic_order": "antiferromagnetic"}, "notes_on_the_results": {"notes": ["The conductivity would be 13% higher without four-phonon scattering, and 1% lower in the relaxation-time approximation.", "Our own correction for the longest sound waves, which phono3py's mesh samples poorly, gives 8% of the conductivity.", "The grains' walls are taken to scatter every phonon. The conductivity in grains includes 0.96 W/(m K) of tunnelling, which was calculated again with the walls' scattering added to the modes' widths. The values by axis within one grain include tunnelling.", "Tunnelling isn't calculated again for the mean values without four-phonon scattering and with one isotope of each element, but is held at 0.96 W/(m K).", "By the fitted force constants, the lowest optical mode at Γ is 65 cm⁻¹, moving the atoms mostly along b, with 94% of its kinetic energy on In; and the lowest mode of the waves that double the cell, at q = (1/2, 0, 0), is 57 cm⁻¹, with 88% of its kinetic energy on In. A mode can be low because its atoms are heavy, so these shares needn't show which atom is held most loosely.", "A separate calculation of its harmonic spectrum, by frozen waves, found no imaginary mode at its own wavevectors.", "The remaining notes are on the crystal's structure and ground state.", "Where a spin is spread over several atoms, as here, the gap in r²SCAN was typically about half of HSE06's in our tests."]}, "run_times": {"this_property": ["Drawing of randomly displaced supercells: 3 s on 4 vCPUs (AMD EPYC).", "r²SCAN single point, 40 runs (spin-polarised): from 31 s (192 atoms, 4 k-points) to 5.9 min (240 atoms, 18 k-points) on 16 vCPUs, summing to 71 min.", "PBEsol single point, 2 runs (48 atoms, spin-polarised): 13 s (36 k-points) and 30 s (108 k-points) on 16 vCPUs (Intel Xeon).", "PBEsol relaxation (48 atoms, 60 k-points, spin-polarised, 6 steps): 18 s on 16 vCPUs (AMD EPYC).", "PBEsol single point with band energies, 2 runs (48 atoms, 108 k-points, spin-polarised): 54 s (bands at 78 k-points) and 1.9 min (bands at 86 k-points) on 16 vCPUs.", "PBEsol DFPT permittivity and Born charges with their ground state (48 atoms, 108 k-points, further k-points of its own for the field's response, spin-polarised): 6.9 min on 16 vCPUs (Intel Xeon).", "phono3py and FourPhonon, phonon Boltzmann transport with three-phonon scattering and randomly sampled four-phonon processes, after a fit of force constants to given forces (24 atoms, 243 three-phonon q-points): 8.0 min on 16 vCPUs (AMD EPYC).", "Together these used 24 vCPU-hours."]}}